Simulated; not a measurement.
{"formula": "La4O4Se2S", "space_group": "Amm2", "property": "vacancy", "of": {"defect": "Se vacancy", "charge": 0}, "method": {"name": "r²SCAN supercell, relaxed in a fixed cell", "program": "dft", "known_error": "In 25 pure metals the vacancy's energy was 0.3 eV from the measured one on average and up to 1.1 eV off, and five vacancies other than O's in compounds with a gap were 0.2 to 1.1 eV too low; no alloy or metallic compound was checked, and of magnetic compounds only two oxides, whose O vacancies were 0.3 and 0.9 eV too high."}, "notes": ["It is in a supercell of 66 atoms that repeats every 12.2 Å.", "In the compound the chemical potential of Se is at most its element's, and wherever it is lower, the vacancy costs less by as much.", "Only the neutral defect was calculated, though in a crystal with a gap a charged one may cost less.", "The remaining notes are on the crystal's structure and ground state.", "The gap in r²SCAN is typically 20 to 30% too narrow, by our tests."], "values": {"formation_energy_with_its_atom_put_in_its_element_eV": 0.71, "the_same_with_no_atom_moved_eV": 1.66, "element_as": "trigonal Se (space group P3_121)", "change_of_net_moment_muB": 0.0}, "structure": {"cell": {"a": 8.497, "b": 4.082, "c": 13.141}, "sites": [["La", "2a", 0, 0, 0], ["La", "2b", 0.5, 0, 0.0249], ["La", "4c", 0.2326, 0, 0.6913], ["O", "2a", 0, 0, 0.5889], ["O", "2b", 0.5, 0, 0.6232], ["O", "4c", 0.2415, 0, 0.0948], ["Se", "4c", 0.3543, 0, 0.3633], ["S", "2a", 0, 0, 0.3149]], "relaxed_in": "r²SCAN", "starting_structure": "a calculated one, made by putting other elements into a structure from the Materials Project or the Crystallography Open Database and relaxing it with the learned potential PET-OMat"}, "ground_state": {"method": "r²SCAN", "program": "dft", "energy_above_hull_meV_per_atom": 2, "magnetic_order": "none"}, "notes_on_the_results": {"notes": ["Relaxing moves the nearest atom, Se, by 1.18 Å inwards. The distances that shorten by 0.4 Å or more, to under 3.6 Å, are 2 La–Se from 4.65 to 3.49 Å and 2 O–Se from 3.96 to 3.50 Å.", "The crystal's gap in r²SCAN is 1.96 eV, and the vacancy leaves no level deep in it, and no free electrons or holes.", "A learned potential (PET-OMat) gave DFT its first guess, and found no other low minimum by pushing the atoms around this vacancy. From the undistorted crystal, DFT reached the same energy."]}, "run_times": {"this_property": ["The learned potential PET-OMat, relaxations of a supercell with a vacancy (65 atoms, 1 defect position): 30 s on 16 vCPUs (AMD EPYC).", "r²SCAN relaxation in a fixed cell, 3 runs (8 k-points): from 35 s (66 atoms, 6 steps) to 53 s (65 atoms, 10 steps) on 16 vCPUs (AMD EPYC), summing to 2.1 min.", "r²SCAN single point, 6 runs (65 atoms): from 21 s (8 k-points) to 49 s (8 k-points, spin-polarised) on 16 vCPUs (AMD EPYC), summing to 3.9 min.", "r²SCAN single point, 2 runs (11 atoms): 13 s (48 k-points) and 29 s (96 k-points) on 4 vCPUs (AMD EPYC).", "Together these used 1.8 vCPU-hours.", "Its runs, timed or not, include those on the perfect crystal, but not any shared ones behind its element's energy."]}}